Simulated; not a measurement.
{"formula": "RbF", "space_group": "Fm-3m", "property": "the band gap in LAK, TASK, mTASK or HLE17, semilocal stand-ins for a hybrid", "method": {"name": "a meta-GGA made for gaps, starting from the crystal as relaxed in r²SCAN", "program": "VASP 6.6.1", "settings": {"functional": "LAK"}, "run_in": "LAK", "in_general": "Each meta-GGA is self-consistent on the ground state's structure and magnetic order, without spin–orbit coupling. In our tests against measured gaps, mean errors for s–p semiconductors and wide-gap insulators were: TASK +0.1 and −0.5 eV, mTASK +0.4 and +0.5, LAK −0.2 and −2.4, HLE17 −0.3 and −1.7, and r²SCAN −0.6 and −2.5. All were low for oxides with empty d shells, and TASK averaged −0.7 in oxides and fluorides. VASP gives the levels, and our own scripts find the band edges. Any check in GPAW calls Libxc through a wrapper of our own for LAK and HLE17, and makes some of its PAW files afresh."}, "values": {"band_gap_in_LAK_in_eV": 6.14, "excess_of_the_least_direct_gap_over_the_band_gap_in_LAK_in_eV": 0.1}, "structure": {"cell": {"a": 5.636}, "sites": [["Rb", "4a", 0, 0, 0], ["F", "4b", 0.5, 0.5, 0.5]], "relaxed_in": "r²SCAN", "starting_structure": "a measured one from the Crystallography Open Database"}, "notes_on_the_results": {"notes": ["Band gap in LAK, by VASP, on the structure that r²SCAN gave: 6.14 eV, indirect, from X to Γ. The least direct gap is 6.24 eV, at Γ.", "Band gap in r²SCAN itself, by our DFT code in the ground state: 6.37 eV, indirect, from X to Γ."]}, "run_times": {"this_calculation": ["VASP, LAK ground state and band-edge search (2 atoms, 6×6×6 k-mesh): 30 s on 16 vCPUs (AMD EPYC)."]}}